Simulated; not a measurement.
{"formula": "Bi2Te2O5(TeO3)2", "space_group": "P2_1/c", "property": "Bader charges", "method": {"name": "r²SCAN, with Bader's analysis of the density", "program": "our DFT code", "known_error": "In our tests on over 100 crystals, our DFT code's and VASP's mean charges of an element differed by 0.01 e in the median, and by about 0.3 e at most, in perchlorates, where our DFT code's match a calculation with all the electrons."}, "notes": ["Sites are numbered by element in the order of the structure's list, and are given only where an element's atoms differ by 0.05 e or more.", "A Bader charge is not an oxidation state: in a salt it's usually smaller, and in an alloy it also counts how the atoms share the space.", "Our own script averages the atoms' charges, and gives any maximum of the density on a bond between two like atoms of a non-metal or metalloid to those atoms.", "The values leave out spin–orbit coupling.", "The remaining notes are on the crystal's structure and ground state.", "Without spin–orbit coupling, the gap in r²SCAN of a compound of Pb, Bi or Po can be far wider than the real one, as it is in PbTe and Bi₂Te₃.", "With spin–orbit coupling a gap in r²SCAN is usually too narrow, so it needn't be nearer the real one than the gap without."], "caution": "The crystal's structure or ground state is in some doubt; see the notes after the results.", "values": {"mean_charges_e": {"Bi": 2.07, "Te": 2.39, "O": -1.25}, "charges_of_unlike_sites_e": {"Bi1": 2.04, "Bi2": 2.09}, "mean_basin_volumes_Å3": {"Bi": 18.2, "Te": 17.7, "O": 14.4}}, "structure": {"cell": {"a": 7.019, "b": 8.015, "c": 19.64, "beta": 105.76}, "sites": [["Bi", "4e", 0.143, 0.1183, 0.0778], ["Bi", "4e", 0.347, 0.6106, 0.915], ["Te", "4e", 0.0351, 0.1643, 0.2542], ["Te", "4e", 0.1827, 0.6431, 0.0722], ["Te", "4e", 0.3395, 0.1197, 0.926], ["Te", "4e", 0.4874, 0.0846, 0.7424], ["O", "4e", 0.0571, 0.6762, 0.9702], ["O", "4e", 0.0637, 0.6466, 0.3444], ["O", "4e", 0.0991, 0.0717, 0.958], ["O", "4e", 0.2062, 0.5226, 0.7666], ["O", "4e", 0.2077, 0.154, 0.7493], ["O", "4e", 0.2439, 0.169, 0.3925], ["O", "4e", 0.321, 0.6544, 0.5836], ["O", "4e", 0.3673, 0.519, 0.0373], ["O", "4e", 0.3856, 0.6033, 0.1885], ["O", "4e", 0.4616, 0.1724, 0.0218], ["O", "4e", 0.4765, 0.224, 0.6649]], "relaxed_in": "r²SCAN", "starting_structure": "a measured one from the Crystallography Open Database"}, "ground_state": {"method": "r²SCAN", "program": "our DFT code", "energy_above_hull_meV_per_atom": 0, "magnetic_order": "none"}, "notes_on_the_results": {"notes": ["The remaining notes are on the crystal's structure and ground state.", "The ground state's band edges weren't searched for again with spin–orbit coupling, so its gap with that may be too wide."]}, "run_times": {"this_property": ["Our DFT code, r²SCAN single point with Bader charges (68 atoms, 40 k-points): 61 s on 16 vCPUs (AMD EPYC)."]}}